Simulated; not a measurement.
{"formula": "C12H16N2NiO8", "space_group": "P-1", "property": "magnetic ground state among collinear orders", "method": {"name": "r²SCAN+rVV10", "program": "dft", "known_error": "On insulators without a U in our tests, it told rightly whether a magnet has a net moment or is an antiferromagnet in 124 of 135, missed measured ordered moments by 0.4 μB on average, and gave an order to 9 of 22 that really have none. Its competing phases and elements may have used any of our builds. Put on one zero, their energies agreed within 0.13 meV per atom in nine of ten, but about one magnetic run in fifty ended in another state."}, "notes": ["The moments are spins alone, and a site's is that within a sphere whose radius is about 0.4 of its atom's shortest bond.", "Without a U, the gap in r²SCAN+rVV10 of a compound with moments on an open d shell can be several times too narrow."], "caution": "Some of these results are doubtful; see the notes after them.", "structure": {"cell": {"a": 6.178, "b": 6.685, "c": 9.242, "alpha": 96.62, "beta": 105.01, "gamma": 113.75}, "sites": [["N", "2i", 0.2344, 0.1418, 0.226], ["H", "2i", 0.0679, 0.9155, 0.7003], ["H", "2i", 0.0754, 0.6699, 0.8851], ["H", "2i", 0.1193, 0.3303, 0.8672], ["H", "2i", 0.1638, 0.6649, 0.552], ["H", "2i", 0.1855, 0.2002, 0.5805], ["H", "2i", 0.2763, 0.7824, 0.0518], ["H", "2i", 0.3453, 0.2727, 0.8835], ["H", "2i", 0.4417, 0.7848, 0.8269], ["Ni", "1a", 0, 0, 0], ["C", "2i", 0.1332, 0.1405, 0.3382], ["C", "2i", 0.2737, 0.2025, 0.4933], ["C", "2i", 0.3147, 0.6801, 0.2968], ["C", "2i", 0.3635, 0.7202, 0.5801], ["C", "2i", 0.4697, 0.7314, 0.464], ["C", "2i", 0.4831, 0.2153, 0.2668], ["O", "2i", 0.0789, 0.5871, 0.2616], ["O", "2i", 0.1877, 0.8172, 0.9587], ["O", "2i", 0.2249, 0.2762, 0.9333], ["O", "2i", 0.4331, 0.7401, 0.2048]], "relaxed_in": "r²SCAN+rVV10", "starting_structure": "a measured one from the Crystallography Open Database"}, "values": {"magnetic_order": "ferromagnetic", "kind_of_order_is_decided_in_this_method": false, "net_moment_μB_per_formula_unit": 2.0, "magnetisation_T": 0.071, "site_moments_μB": {"N": 0.04, "Ni": 1.67}, "list_of_orders": [{"order": "spins opposed in all of the Ni–Ni pairs at 6.18 Å, all at 6.69 Å and none at 9.24 Å", "energy_meV_per_magnetic_atom": -0.3}, {"order": "spins opposed in all of the Ni–Ni pairs at 6.18 Å, all at 6.69 Å and all at 9.24 Å", "energy_meV_per_magnetic_atom": -0.2}, {"order": "spins opposed in all of the Ni–Ni pairs at 6.18 Å, none at 6.69 Å and none at 9.24 Å", "energy_meV_per_magnetic_atom": -0.2}, {"order": "spins opposed in all of the Ni–Ni pairs at 6.18 Å, none at 6.69 Å and all at 9.24 Å", "energy_meV_per_magnetic_atom": -0.1}, {"order": "parallel spins", "energy_meV_per_magnetic_atom": 0}]}, "ground_state": {"method": "r²SCAN+rVV10", "program": "dft", "energy_above_hull_meV_per_atom": 135}, "notes_on_the_results": {"notes": ["By their coarse meshes of k-points, the list's energies can be several meV off.", "The lowest orders that were compared lie within 1 meV per magnetic atom of each other, so in this method the crystal would order only below about 10 K, if at all, unless other pairs of spins couple more strongly.", "The magnetic order is undecided, since the lowest states are too close to rank with confidence. One of them has opposed spins and no net moment, and the values are for another.", "No state is clearly lower than this one, of those found from nine collinear starts. The list's distances and energies, per Ni, are from rougher runs with fewer k-points, on the structure relaxed from parallel spins. With the full k-points, and relaxed only where that promised a gain, the best other state lies 0.3 meV per Ni lower. That is so slight that parallel spins are shown by convention. The gap depends on the order: in r²SCAN+rVV10 and on the same k-points, another state, with opposed spins and no net moment, has a gap that is 0.07 eV wider. The list leaves out further states, from −0.1 up.", "Removing the spin costs 1.9 eV with no atom moved, so that wasn't relaxed."]}}